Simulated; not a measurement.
{"formula": "BaNiNpS3", "space_group": "Cmcm", "property": "Mössbauer parameters", "of": {"nucleus": "237Np"}, "method": {"name": "r²SCAN", "program": "dft", "known_error": "In our tests its isomer shifts missed 6 measured ones by 6 mm/s on average, of a range of 92."}, "notes": ["The parameters are for atoms at rest. They are calculated with harder PAW data than usual. Velocities are for the γ ray of 59.54 keV. The coupling is eQVzz, for the ground level's tabulated quadrupole moment Q of +3886 mb (Stone, IAEA, INDC(NDS)-0833, 2021).", "The isomer shift is against NpAl₂, from the density at the nucleus by a straight line that is fitted to the measured shifts of 6 sites. So few sites, of which only one is in a metal, make the known error itself unsure. The one of Np(VI) was missed by 16 mm/s when it was left out of the fit. We haven't compared this nucleus's calculated couplings with measured ones.", "Spin–orbit coupling is left out, which can move the gradients at and beside Np. In our tests it moved some heavy elements' by next to nothing, and Bi's in Bi₂Se₃ by over half.", "The gradients are those of the magnetic state, whose order, uneven filling of the orbitals or slight distortion can give a site a gradient or an asymmetry that the structure's symmetry forbids.", "The remaining notes are on the crystal's structure and ground state.", "A partly filled 5f shell has several states in r²SCAN, and a calculation can end in one that is up to 0.1 eV per atom above the lowest, with another gap and another ranking of the magnetic orders.", "The ground state's moments on neptunium are the spins alone, without the orbital moments that spin–orbit coupling brings. The real moments on neptunium, and their order, may be quite different, or they may vanish.", "r²SCAN puts the filled 5f levels of neptunium too high and the empty ones too low, so the real gap may be much wider than r²SCAN's.", "The ground state's two gaps alone don't show whether spin–orbit coupling has inverted the bands.", "r²SCAN can choose the wrong magnetic order, or give one to a crystal that really has none."], "caution": "The crystal's structure or ground state is in some doubt; see the notes after the results.", "values": {"sites": {"Np": {"isomer_shift_mm_per_s": 8, "quadrupole_coupling_mm_per_s": null}}}, "structure": {"cell": {"a": 3.983, "b": 13.446, "c": 10.197}, "sites": [["Ba", "4c", 0, 0.2603, 0.25], ["Ni", "4c", 0, 0.5305, 0.25], ["Np", "4a", 0, 0, 0], ["S", "4c", 0, 0.9402, 0.25], ["S", "8f", 0, 0.3691, 0.5701]], "relaxed_in": "r²SCAN", "starting_structure": "a calculated one from the Alexandria database"}, "ground_state": {"method": "r²SCAN", "program": "dft", "energy_above_hull_meV_per_atom": 0, "magnetic_order": "ferrimagnetic", "kind_of_order_is_decided_in_this_method": false}, "notes_on_the_results": {"notes": ["At Np the calculation gives a quadrupole coupling eQVzz of +26.73 mm/s, from Vzz = +13.7 at 65° to its shortest bond (to S) and η = 0.47, with Vzz in 10²¹ V/m².", "No quadrupole coupling is given as a value, since the f shell may be partly filled, and this calculation can't be relied on for which of its orbitals are filled.", "No hyperfine field is given, since at Np it usually comes mostly from the 5f electrons' orbital moment, which needs spin–orbit coupling.", "The remaining notes are on the crystal's structure and ground state.", "The magnetic order is undecided, since the lowest states are too close to rank with confidence.", "The gap depends on the order: in r²SCAN and on the same k-points, another state, with opposed spins and no net moment, has a gap that is 0.12 eV wider."]}, "run_times": {"this_property": ["r²SCAN single point with electric field gradients (12 atoms, 180 k-points, spin-polarised, 800 eV cutoff): 94 s on 16 vCPUs (Intel Xeon)."]}}